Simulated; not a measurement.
{"formula": "Cu3WSe4", "space_group": "P-43m", "property": "plasma frequency and Fermi velocity", "method": {"name": "r²SCAN", "program": "The DFT code and BoltzTraP2 26.3.1", "known_error": "In our tests on 28 metals, its plasma frequencies missed the measured ones by 13% in the median and were mostly too high, most of all in the magnets Fe and FeSn, at 1.7 and 2.6 times the measured."}, "notes": ["BoltzTraP2 interpolated the bands from 144 irreducible k-points. The sums over the Fermi surface are at 300 K, without spin–orbit coupling. The plasma frequency is Drude's, unscreened. All electrons are taken to have one mean free path λ, which isn't calculated. Correlations that make electrons heavier are left out.", "These are the figures of the magnetic order that is given, and can change much with that order.", "The remaining notes are on the crystal's structure and ground state.", "The magnetic orders were compared without spin–orbit coupling, which is strong on W, and can change which is lowest.", "r²SCAN can give a metal moments that are too large, or that the real one lacks, and can choose the wrong order."], "caution": "The crystal's structure or ground state is in some doubt; see the notes after the results.", "values": {"plasma_frequency_eV": 1.07, "rms_fermi_velocity_1e5_m_per_s": 1.39, "resistivity_times_mean_free_path_1e-16_ohm_m2": 62.7, "spin_polarisation_of_current_percent": 100}, "structure": {"cell": {"a": 5.631}, "sites": [["Cu", "3c", 0, 0.5, 0.5], ["W", "1b", 0.5, 0.5, 0.5], ["Se", "4e", 0.2514, 0.2514, 0.2514]], "relaxed_in": "r²SCAN", "starting_structure": "a calculated one from the Alexandria database"}, "ground_state": {"method": "r²SCAN", "program": "dft", "energy_above_hull_meV_per_atom": 76, "magnetic_order": "ferromagnetic", "kind_of_order_is_decided_in_this_method": false}, "notes_on_the_results": {"notes": ["The mean plasma frequency is 1.07 eV for the majority spin and 0.04 eV for the minority spin, which add in squares. In these sums the two spins have 0.51 and 0.00 states per eV and atom. With one relaxation time, the current's spin polarisation is 100%, in favour of the majority spin.", "The remaining notes are on the crystal's structure and ground state.", "The magnetic order is undecided, since the lowest states are too close to rank with confidence."]}, "run_times": {"this_property": ["r²SCAN single point with band energies, 3 runs (8 atoms, 500 k-points, spin-polarised): from 22 s (bands at 58 k-points) to 50 s (bands at 320 k-points) on 16 vCPUs (AMD EPYC), summing to 1.7 min.", "BoltzTraP2, band interpolation and Boltzmann transport, 2 runs (8 atoms, 7 bands): 3 s (58 irreducible k-points) and 3 s (144 irreducible k-points) on 4 vCPUs (AMD EPYC).", "Together these used 28 vCPU-minutes."]}}